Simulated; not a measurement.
{"material": "amorphous SiO₂/largely crystalline HfO₂ with an oxide layer of 75% Al and 25% Zr", "family": "dipole layers between amorphous silica and largely crystalline hafnia", "design": {"dopant": "Al", "codopant": "Zr", "share": 25}, "added_cations_1e14_per_cm2": {"Al": 5.44, "Zr": 1.81}, "method": "Learned potentials made this structure. NEP89 quenched the two films, and PET-MAD relaxed them, and then, with every mass set to 25 u, melted the middle of the stack at 5000 K, held it at 3200 K for 4.5 ps, cooled it to 1400 K in 9 ps and then to 100 K, and relaxed it. r²SCAN at 500 eV (PAW, Γ point, dipole correction) then relaxed it for up to 12 steps, towards 0.12 eV/Å. Atoms tagged 0 stayed where the potentials put them, and those tagged 2 moved as one body. The undoped stacks' and crystalline oxides' values were calculated beforehand in the DFT code, with the same PAW files. A threshold shift is the vacuum step of a blank, which is the same stack with a layer of HfO₂, less this stack's.", "check_against_measurements": "This method missed its check: for six elements, differences between mean shifts were 0.32 V off, where 0.25 was allowed and predicting no change gives 0.44. That supports a large change's direction, and not its size. The other quantities are unchecked. Measured with Al alone, in other stacks: +40 mV for each 10¹⁴/cm² (Suarez-Segovia et al., IEEE Electron Device Letters), and +0.12 V for 0.56 nm of its oxide (Zheng et al., IEEE Transactions on Electron Devices, 2022). No measured shift was compared for Zr.", "limits": "There is no silicon channel, gate metal or fixed charge, and the layer was put at the interface by hand. The potentials have no explicit long-range electrostatics. PET-MAD's energies favour large dipoles more than r²SCAN's do, so it probably exaggerates differences between layers. The slab's free faces can set its gap. The melt's height is fixed by an assumed volume for each oxide, which the added thickness mostly repeats.", "note": "This is one small glass. Its step scatters from glass to glass by 0.6 to 1.2 V, depending on the layer, so only the mean of many is a prediction. A state's shares are as the DFT code divides it among the atoms, and another division would give other shares.", "zero_of_the_shifts": "The blank only adds HfO₂ to HfO₂, which should shift nothing, yet its vacuum step lies 0.26 ± 0.05 V from that of the stack with no layer, for an unknown cause. So the zero of these shifts is unsure by about that much, and those from the blank were mostly more negative than the measured ones.", "threshold_shift_of_all_cells_V": {"mean": 0.137, "standard_error": 0.077, "cells": 126, "mean_from_the_stack_with_no_layer": 0.397}, "r2SCAN": {"vacuum_step_hafnia_less_silica_eV": -1.838, "slab_gap_eV": 4.113, "highest_filled_state_shares": {"Si": 0.02, "O": 0.95, "Hf": 0.02, "Al": 0.01, "Zr": 0.01}, "lowest_empty_state_shares": {"Si": 0.0, "O": 0.4, "Hf": 0.6, "Al": 0.0, "Zr": 0.0}, "threshold_shift_V": 0.877, "largest_force_left_eV_per_angstrom": 0.075, "dopants": {"Al": {"effective_coordination_number": 3.9, "oxygen_bond_angstrom": 1.776, "share_of_its_oxygens_on_Si": 0.58, "share_of_its_oxygens_on_Hf": 0.47}, "Zr": {"effective_coordination_number": 4.51, "oxygen_bond_angstrom": 2.03, "share_of_its_oxygens_on_Si": 0.2, "share_of_its_oxygens_on_Hf": 0.7}}, "Si_O_Si_bridges": 39, "oxygens_on_one_Si": 18, "O_O_bonds": 0}, "structure_from_the_learned_potentials": {"cell_angstrom": [10.5, 10.5, 29.0], "elements": "Si O Si O O Si Si O Si O O O O Si O Si O O O O Si O Si O O Si Si Si O O O O Si O O Si O O O Si O O O Si O Si O O O O O O O Si Si O O O O O O O Si Si Si O Si O O Si O O Hf Hf Hf Hf Hf O O O Hf Hf O Hf Hf O O O O O O Hf O O O O O O Hf Hf O Hf O O O O O O Hf O O O Hf O Hf O Hf Hf O O O O O Hf O Hf O O O O O Hf Hf O Hf Hf O O O O O O O O O Al O O Al Zr O O O O Al O Al Al O Zr Al O O O O", "tags": "111100101001000000000101111000010101001010100010101100110001111111110011222122222111221121121212111112121112121222121121221212121221122121112122111111111111111111111", "positions_angstrom": [[7.729, 5.061, 9.157], [9.835, 1.956, 12.374], [6.051, 9.502, 16.664], [7.059, 4.823, 15.842], [0.617, 8.298, 5.973], [5.634, 7.336, 8.654], [6.043, 4.597, 11.651], [6.863, 6.361, 9.104], [8.206, 5.938, 16.202], [8.092, 10.269, 8.05], [0.619, 5.64, 6.109], [5.12, 8.06, 9.99], [3.835, 1.949, 5.483], [0.667, 4.243, 6.939], [4.625, 6.351, 7.828], [8.202, 0.136, 6.455], [4.425, 3.103, 7.725], [7.179, 9.641, 5.643], [0.771, 4.534, 8.538], [8.822, 2.155, 8.684], [4.677, 1.736, 8.563], [7.186, 4.279, 10.508], [8.435, 2.931, 7.317], [10.182, 8.502, 10.245], [5.2, 5.913, 11.467], [10.262, 3.186, 13.364], [4.549, 1.793, 11.579], [1.352, 7.004, 6.569], [7.817, 1.752, 6.332], [5.42, 7.312, 5.482], [9.778, 3.491, 6.617], [8.174, 6.896, 14.904], [3.579, 0.453, 6.126], [9.23, 5.726, 9.166], [2.006, 3.444, 6.506], [2.681, 9.94, 12.022], [9.753, 10.49, 5.975], [1.272, 7.04, 8.203], [3.816, 8.828, 12.274], [5.799, 8.831, 6.048], [1.52, 6.404, 14.755], [2.869, 7.014, 6.021], [1.22, 3.004, 14.097], [7.788, 0.97, 9.098], [6.238, 1.427, 8.887], [0.658, 9.84, 6.471], [0.032, 0.593, 10.289], [2.009, 0.063, 5.916], [0.918, 6.121, 10.579], [0.725, 9.852, 8.08], [8.021, 0.701, 10.679], [0.235, 7.354, 12.653], [3.978, 0.544, 7.704], [3.627, 3.347, 6.329], [0.847, 5.82, 12.138], [2.108, 9.68, 10.494], [5.976, 8.555, 7.641], [4.214, 4.76, 5.73], [7.401, 4.099, 7.84], [10.328, 4.618, 12.53], [9.664, 5.344, 16.465], [4.064, 1.754, 10.047], [9.582, 8.26, 11.767], [0.353, 5.968, 9.116], [9.447, 0.678, 11.488], [6.961, 4.886, 13.067], [0.684, 9.735, 9.706], [8.232, 7.423, 12.011], [4.566, 9.791, 5.565], [4.319, 6.324, 6.225], [9.428, 9.777, 12.365], [4.987, 3.361, 11.863], [6.83, 4.428, 21.986], [9.417, 2.675, 23.085], [4.167, 9.677, 23.078], [0.526, 4.783, 17.789], [9.42, 9.674, 23.082], [8.27, 0.928, 23.51], [5.421, 6.176, 21.502], [2.699, 6.177, 21.698], [1.583, 4.428, 21.989], [3.377, 6.195, 19.41], [7.07, 4.584, 19.927], [0.415, 0.751, 18.217], [9.416, 6.173, 23.084], [5.461, 4.43, 23.461], [1.738, 4.31, 16.219], [1.619, 0.978, 19.863], [0.211, 7.93, 23.451], [9.355, 4.159, 18.928], [2.095, 6.306, 17.912], [1.584, 7.928, 21.981], [10.24, 6.567, 18.779], [8.269, 4.428, 23.513], [2.291, 7.96, 19.879], [0.21, 4.423, 23.459], [3.286, 8.43, 15.339], [2.402, 4.439, 19.828], [8.501, 6.004, 19.583], [2.068, 2.312, 15.991], [0.473, 8.508, 16.287], [6.832, 7.923, 21.983], [5.738, 7.858, 16.379], [2.696, 2.68, 21.701], [4.346, 5.656, 15.191], [4.166, 0.968, 19.714], [2.305, 9.7, 17.973], [0.172, 2.67, 21.503], [2.92, 2.474, 19.357], [7.951, 6.174, 21.691], [7.593, 7.902, 19.886], [5.418, 2.686, 21.502], [6.834, 0.928, 21.983], [2.696, 9.678, 21.69], [0.935, 8.034, 18.126], [5.46, 0.929, 23.45], [2.636, 4.828, 14.43], [3.801, 9.593, 19.554], [8.27, 7.92, 23.51], [3.689, 2.756, 17.494], [7.946, 2.679, 21.696], [3.02, 7.931, 23.508], [3.312, 0.686, 15.452], [4.167, 2.679, 23.088], [10.109, 9.406, 18.836], [1.581, 0.927, 21.984], [4.844, 5.46, 18.01], [3.02, 0.926, 23.509], [4.719, 9.909, 17.525], [0.169, 9.679, 21.497], [5.461, 7.928, 23.454], [4.984, 1.253, 14.36], [5.139, 3.874, 16.538], [3.02, 4.431, 23.518], [4.169, 6.178, 23.087], [8.183, 9.825, 19.333], [5.419, 9.673, 21.495], [9.065, 1.258, 18.559], [7.042, 0.882, 19.927], [6.447, 2.942, 17.736], [0.176, 6.173, 21.504], [7.587, 6.454, 17.7], [0.21, 0.923, 23.457], [7.943, 9.675, 21.701], [9.044, 3.301, 14.394], [5.852, 6.918, 17.937], [1.584, 9.745, 13.184], [3.247, 1.02, 12.297], [7.423, 3.781, 14.441], [1.25, 8.258, 14.514], [2.34, 5.416, 12.552], [6.22, 2.651, 14.985], [5.668, 1.053, 12.499], [7.346, 9.553, 17.575], [3.27, 9.798, 16.473], [3.804, 3.089, 14.918], [7.34, 6.747, 13.363], [4.929, 7.631, 11.67], [1.187, 2.715, 18.063], [7.716, 2.747, 19.15], [4.71, 7.373, 14.934], [5.971, 10.267, 15.268], [0.768, 0.856, 16.307], [4.812, 7.784, 19.114], [5.724, 7.51, 13.455]]}, "structure_after_r2SCAN": {"cell_angstrom": [10.5, 10.5, 29.0], "elements": "Si O Si O O Si Si O Si O O O O Si O Si O O O O Si O Si O O Si Si Si O O O O Si O O Si O O O Si O O O Si O Si O O O O O O O Si Si O O O O O O O Si Si Si O Si O O Si O O Hf Hf Hf Hf Hf O O O Hf Hf O Hf Hf O O O O O O Hf O O O O O O Hf Hf O Hf O O O O O O Hf O O O Hf O Hf O Hf Hf O O O O O Hf O Hf O O O O O Hf Hf O Hf Hf O O O O O O O O O Al O O Al Zr O O O O Al O Al Al O Zr Al O O O O", "tags": "111100101001000000000101111000010101001010100010101100110001111111110011222122222111221121121212111112121112121222121121221212121221122121112122111111111111111111111", "positions_angstrom": [[7.734, 5.066, 9.137], [9.812, 1.952, 12.341], [6.071, 9.474, 16.548], [7.078, 4.802, 15.761], [0.617, 8.298, 5.973], [5.634, 7.336, 8.654], [6.054, 4.583, 11.615], [6.863, 6.361, 9.104], [8.227, 5.918, 16.101], [8.092, 10.269, 8.05], [0.619, 5.64, 6.109], [5.128, 8.06, 9.991], [3.835, 1.949, 5.483], [0.667, 4.243, 6.939], [4.625, 6.351, 7.828], [8.202, 0.136, 6.455], [4.425, 3.103, 7.725], [7.179, 9.641, 5.643], [0.771, 4.534, 8.538], [8.822, 2.155, 8.684], [4.677, 1.736, 8.563], [7.198, 4.267, 10.482], [8.435, 2.931, 7.317], [10.205, 8.512, 10.228], [5.194, 5.888, 11.438], [10.265, 3.179, 13.31], [4.579, 1.78, 11.533], [1.352, 7.004, 6.569], [7.817, 1.752, 6.332], [5.42, 7.312, 5.482], [9.778, 3.491, 6.617], [8.18, 6.887, 14.818], [3.579, 0.453, 6.126], [9.225, 5.74, 9.125], [2.006, 3.444, 6.506], [2.695, 9.926, 11.99], [9.753, 10.49, 5.975], [1.272, 7.04, 8.203], [3.777, 8.767, 12.27], [5.799, 8.831, 6.048], [1.569, 6.395, 14.645], [2.869, 7.014, 6.021], [1.24, 2.977, 13.994], [7.788, 0.97, 9.098], [6.238, 1.427, 8.887], [0.658, 9.84, 6.471], [0.051, 0.589, 10.296], [2.009, 0.063, 5.916], [0.881, 6.133, 10.557], [0.725, 9.852, 8.08], [8.026, 0.68, 10.669], [0.232, 7.348, 12.622], [3.978, 0.544, 7.704], [3.627, 3.347, 6.329], [0.842, 5.82, 12.106], [2.146, 9.693, 10.454], [5.976, 8.555, 7.641], [4.214, 4.76, 5.73], [7.401, 4.099, 7.84], [10.323, 4.62, 12.5], [9.691, 5.332, 16.356], [4.037, 1.755, 10.031], [9.585, 8.253, 11.731], [0.345, 5.971, 9.091], [9.448, 0.656, 11.474], [6.978, 4.874, 13.018], [0.706, 9.742, 9.696], [8.244, 7.396, 11.94], [4.566, 9.791, 5.565], [4.319, 6.324, 6.225], [9.416, 9.758, 12.348], [5.004, 3.344, 11.838], [6.82, 4.411, 21.838], [9.408, 2.658, 22.937], [4.157, 9.66, 22.93], [0.558, 4.759, 17.667], [9.41, 9.657, 22.934], [8.261, 0.911, 23.362], [5.411, 6.158, 21.354], [2.689, 6.16, 21.549], [1.574, 4.411, 21.841], [3.376, 6.184, 19.26], [7.083, 4.562, 19.788], [0.41, 0.713, 18.069], [9.407, 6.156, 22.936], [5.451, 4.413, 23.313], [1.755, 4.287, 16.102], [1.625, 0.93, 19.72], [0.201, 7.913, 23.303], [9.372, 4.135, 18.804], [2.126, 6.303, 17.752], [1.574, 7.911, 21.833], [10.274, 6.53, 18.662], [8.259, 4.411, 23.365], [2.288, 7.945, 19.746], [0.2, 4.406, 23.311], [3.312, 8.414, 15.25], [2.363, 4.433, 19.678], [8.532, 5.972, 19.453], [2.068, 2.278, 15.859], [0.448, 8.469, 16.175], [6.823, 7.906, 21.835], [5.756, 7.832, 16.295], [2.687, 2.663, 21.553], [4.367, 5.642, 15.1], [4.16, 0.961, 19.578], [2.311, 9.676, 17.828], [0.162, 2.653, 21.355], [2.905, 2.459, 19.226], [7.941, 6.156, 21.543], [7.561, 7.876, 19.737], [5.408, 2.669, 21.354], [6.824, 0.91, 21.835], [2.686, 9.661, 21.542], [0.941, 8.011, 18.0], [5.45, 0.912, 23.302], [2.668, 4.805, 14.326], [3.786, 9.592, 19.426], [8.261, 7.903, 23.362], [3.697, 2.759, 17.39], [7.936, 2.662, 21.548], [3.01, 7.914, 23.36], [3.34, 0.677, 15.367], [4.157, 2.662, 22.939], [10.114, 9.37, 18.711], [1.571, 0.91, 21.835], [4.879, 5.446, 17.912], [3.01, 0.909, 23.361], [4.75, 9.896, 17.419], [0.159, 9.662, 21.349], [5.451, 7.911, 23.306], [5.0, 1.228, 14.254], [5.145, 3.857, 16.434], [3.01, 4.414, 23.37], [4.159, 6.161, 22.939], [8.194, 9.803, 19.199], [5.41, 9.656, 21.346], [9.077, 1.223, 18.447], [7.045, 0.859, 19.784], [6.467, 2.917, 17.611], [0.166, 6.156, 21.356], [7.62, 6.438, 17.59], [0.201, 0.906, 23.309], [7.933, 9.658, 21.553], [9.069, 3.294, 14.367], [5.888, 6.91, 17.86], [1.566, 9.774, 13.123], [3.31, 0.988, 12.3], [7.442, 3.751, 14.376], [1.271, 8.253, 14.428], [2.349, 5.398, 12.458], [6.238, 2.62, 14.886], [5.726, 1.026, 12.396], [7.381, 9.541, 17.437], [3.309, 9.785, 16.364], [3.825, 3.067, 14.817], [7.35, 6.727, 13.287], [4.92, 7.606, 11.648], [1.192, 2.667, 17.929], [7.731, 2.72, 19.021], [4.725, 7.354, 14.86], [5.973, 10.228, 15.147], [0.77, 0.819, 16.162], [4.8, 7.775, 18.996], [5.74, 7.496, 13.39]]}, "run_times": ["melt and quench of 2 cells with the learned potential PET-MAD, 64 runs (165 atoms): 2,112 to 6,407 s each on 4 vCPUs (AMD EPYC, Intel Xeon).", "r²SCAN relaxation, 128 runs (165 atoms): 99 to 1,020 s each on 16 vCPUs (AMD EPYC, Intel Xeon).", "HSE06 single point, 3 runs (165 atoms): 383 to 416 s each on 16 vCPUs (AMD EPYC)."]}